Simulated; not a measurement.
{"formula": "HfZrO4", "space_group": "P-1", "property": "a dopant's or impurity's charge states, levels and formation energy", "of": {"defect": "interstitial B"}, "series": ["Guests between the atoms in HfZrO4 (P-1)", "B between the atoms in different crystals"], "results": {"r²SCAN": {"method": {"name": "r²SCAN supercell at one k-point, searched from several starting structures in PBEsol, with more supplied afterwards, corrected for its size, and set against HSE06's band edges, with the energies of the states that are stable or nearly so from a larger supercell of 144 atoms", "program": "VASP 6.6.1 for the supercells and the alignment of the band edges, and our DFT code for the host's permittivities, gap in HSE06 and competing phases, with our own scripts for the search, the relaxations and the size correction", "known_error": "As it's run here, against 10 measured levels of interstitials (all in Si or Ge), this method was 0.08 eV off on average, or 7% of the gap (18% at worst), where guessing mid-gap is 27% off. Any that it didn't find in the gap (2) count as at its edge. That passed our mark. The tests of the method as it's run here weren't blind: the calculation, and our rules for which values count, were refined after results on those cases had been seen, though nothing was fitted to them. Formation energies were checked only for 8 interstitial 3d metals in Si, and were 0.43 eV (16%) from measured ones on average, and mostly too low.", "formation_energies": "They are VASP's, all lowered by 0.12 eV, which is our DFT code's difference from it on single points at a charge of +3, each with its own elements. That is because VASP's PAW files here are lighter. At a charge of −3 the shifted energy still lies about 0.13 eV below our DFT code's."}, "values": {"host_band_gap_in_HSE06_eV": 5.38, "stable_charges": [3, 1, 0, -3], "further_charges_may_be_stable": true, "transition_levels": [{"charges": "+3/+1", "above_valence_band_eV": 3.76, "below_conduction_band_eV": 1.62}, {"charges": "+1/0", "above_valence_band_eV": 4.65, "below_conduction_band_eV": 0.73}, {"charges": "0/-3", "above_valence_band_eV": 4.74, "below_conduction_band_eV": 0.64}], "formation_energy_with_fermi_level_at_valence_band_top_eV": {"+3": -8.02, "+2": -4.0, "+1": -0.5, "0": 4.15, "-1": 8.9, "-2": 14.05, "-3": 18.36}, "formation_energy_with_fermi_level_in_mid_gap_eV": 0.05, "growth_for_these_energies": {"favours_the_defect": "most", "chemical_potentials_from_elements_at_0_K_eV": {"B": -0.18}, "in_equilibrium_with": ["solid B₆O from the Materials Project", "solid ZrB₂ from the Materials Project", "solid ZrO₂ from the Materials Project"]}, "unpaired_electrons": {"+3": 0, "+1": 0, "0": 1, "-3": 0}, "capture_of_a_carrier": {"charge_before": 1, "captures": "hole", "zero_phonon_line_eV": 3.51, "relaxation_energy_eV": 1.78, "mean_phonon_energy_meV": null, "huang_rhys_factor": null, "classical_barrier_to_nonradiative_capture_eV": null, "emission_peak_if_radiative_eV": 1.73, "emission_width_at_300_K_eV": null}}, "bader_charges": {"method": "Bader's partition of r²SCAN's density in our DFT code, on VASP's structures and spins, in units of e. They are usually much smaller than formal charges.", "by_the_cell's_charge": {"+3": {"guest": 2.4, "nearest_neighbours": [{"element": "O", "count": 4, "mean_charge": -1.5, "in_the_perfect_crystal": -1.35}]}, "+1": {"guest": 1.16, "nearest_neighbours": [{"element": "O", "count": 2, "mean_charge": -1.53, "in_the_perfect_crystal": -1.33}]}, "0": {"guest": 0.9, "nearest_neighbours": [{"element": "O", "count": 2, "mean_charge": -1.55, "in_the_perfect_crystal": -1.33}]}, "−3": {"guest": -0.64, "nearest_neighbours": [{"element": "O", "count": 1, "mean_charge": -1.47, "in_the_perfect_crystal": -1.38}]}}}, "second_code": {"method": "Our DFT code repeated the stable states in r²SCAN as single points on VASP's structures and spins, with its own PAW files and its own energies of the elements. It then searched each for a lower electronic state, with the spin free and the atoms held. The structures, the band edges, any change in a larger supercell and any hydrogen-like estimate are taken from the first calculation, so those aren't checked.", "levels_above_valence_band": {"(+3/+1)": {"VASP_eV": 3.76, "dft_eV": 3.8, "difference_as_percent_of_the_gap": 0.8}, "(+1/0)": {"VASP_eV": 4.65, "dft_eV": 4.69, "difference_as_percent_of_the_gap": 0.8}, "(0/−3)": {"VASP_eV": 4.74, "dft_eV": 4.74, "difference_as_percent_of_the_gap": 0.0}}, "formation_energy_from_the_elements_in_mid_gap": {"VASP_eV": 0.0, "dft_eV": -0.12}, "search_by_charge": {"+3": "It found no state more than 0.05 eV lower.", "+1": "It found no state more than 0.05 eV lower.", "0": "It found no state more than 0.05 eV lower.", "−3": "It found no state more than 0.05 eV lower."}}, "g0w0": {"method": "Our DFT code ran G₀W₀ from r²SCAN, without spin–orbit coupling, on the host's own cell, with a k-mesh of 3×3×3, and on the defect's closed shells, with the supercell's 72 sites and one k-point. A closed shell's quasiparticle gives the level with the atoms held, and our own code corrects that for the cell's size, taking its charge as a point. VASP's energy of the relaxation that follows is added where an electron leaves, and subtracted where one arrives. A level that takes several electrons at once is the mean of its steps. These levels weren't converged in the cell's size or checked against measurements, and a d or f level can depend strongly on the functional from which G₀W₀ starts.", "host's_gap_eV": 5.74, "levels": {"(+1/0)": {"r²SCAN's_level_as_percent_of_HSE06's_gap": 86, "G₀W₀'s_level_above_its_valence_band_eV": 5.04, "as_percent_of_its_gap": 88, "steps": [{"from_charge": 1, "to_charge": 0, "G₀W₀'s_level_with_the_atoms_held_eV": 5.64, "r²SCAN's_relaxation_energy_eV": 0.57, "change_in_a_larger_supercell_eV": -0.03}]}}}}, "HSE06": {"method": {"name": "HSE06 supercell at one k-point, with the atoms relaxed from where r²SCAN left them after a search in PBEsol, and from the structures that were supplied afterwards, and corrected for its size, with r²SCAN's changes of energy in a larger supercell of 144 atoms", "program": "Our DFT code, after the semilocal runs in VASP 6.6.1, with our own scripts for the search, the relaxations and the size correction", "known_error": "As it's run here, against 9 measured levels of interstitials (all in Si or Ge), this method was 0.13 eV off on average, or 12% of the gap (28% at worst), where guessing mid-gap is 26% off. Any that it didn't find in the gap (2) count as at its edge. That missed our pass mark, since it lacked over a fifth of the levels. It gave no value for 1 more. The tests of the method as it's run here weren't blind: the calculation, and our rules for which values count, were refined after results on those cases had been seen, though nothing was fitted to them."}, "values": {"host_band_gap_eV": 5.45, "stable_charges": [3, 1, 0, -3], "further_charges_may_be_stable": true, "transition_levels": [{"charges": "+3/+1", "above_valence_band_eV": 3.94, "below_conduction_band_eV": 1.51}, {"charges": "+1/0", "above_valence_band_eV": 4.8, "below_conduction_band_eV": 0.65}, {"charges": "0/-3", "above_valence_band_eV": 4.83, "below_conduction_band_eV": 0.62}]}}, "DD-RSH-CAM": {"method": {"name": "DD-RSH-CAM supercell at one k-point, with the atoms relaxed from where r²SCAN left them after a search in PBEsol, and from the structures that were supplied afterwards, and corrected for its size, with r²SCAN's changes of energy in a larger supercell of 144 atoms", "program": "Our DFT code, after the semilocal runs in VASP 6.6.1, with our own scripts for the search, the relaxations and the size correction", "known_error": "As it's run here, against 9 measured levels of interstitials (all in Si or Ge), this method was 0.23 eV off on average, or 20% of the gap (54% at worst), and mostly too high, where guessing mid-gap is 26% off. Any that it didn't find in the gap (2) count as at its edge. That missed our pass mark, since it lacked over a fifth of the levels. It gave no value for 1 more. The tests of the method as it's run here weren't blind: the calculation, and our rules for which values count, were refined after results on those cases had been seen, though nothing was fitted to them."}, "values": {"host_band_gap_eV": 6.53, "stable_charges": [3, 1, 0, -3], "further_charges_may_be_stable": true, "transition_levels": [{"charges": "+3/+1", "above_valence_band_eV": 4.68, "below_conduction_band_eV": 1.85}, {"charges": "+1/0", "above_valence_band_eV": 5.55, "below_conduction_band_eV": 0.97}, {"charges": "0/-3", "above_valence_band_eV": 5.58, "below_conduction_band_eV": 0.95}]}}}, "agreement": "The functionals r²SCAN, HSE06 and DD-RSH-CAM agree that this defect can turn positive (a donor level) or negative (an acceptor level), and that it is stable at a charge of +3, +1, 0 and −3. A level counts here however deep it is, and needn't dope the crystal. Further charges may be stable in each. Of the levels that can be compared, (0/−3) differs most: r²SCAN, HSE06 and DD-RSH-CAM put it 88%, 89% and 85% of the way up their gaps, and differ by 4% of the gap. These results aren't independent: they share the structures that were supplied, the hybrids otherwise start from r²SCAN's structures and spins, or from each other's, and try no other charge, and r²SCAN takes HSE06's band edges.", "formation_energy_from_the_elements_in_mid_gap": {"about": "The guest comes from its element at 0 K, and any atom that it replaces returns to its own, so no compound limits their chemical potentials. The Fermi level is in the middle of HSE06's gap, and each method has its own lowest charge there. The elements have r²SCAN's structures and magnetic orders in each method, but for weak moments and moves worth under 0.05 eV, and any change that r²SCAN found in a larger supercell is added in each. Unless it's noted otherwise, the r²SCAN and rev-vdW-DF2 values are VASP's, shifted by our DFT code's difference from it on single points in r²SCAN. The HSE06 value comes from the same code and supercells as its levels, with no dispersion forces. The rev-vdW-DF2 value comes from single points in VASP on r²SCAN's structures and spins, at each charge within 0.5 eV of the lowest in r²SCAN. HSE06's and rev-vdW-DF2's formation energies haven't been checked against measurements.", "r²SCAN": {"program": "VASP, shifted towards our DFT code", "charge": 3, "energy_eV": -0.12}, "HSE06": {"program": "our DFT code", "charge": 3, "energy_eV": -0.37, "by_charge_with_fermi_level_at_valence_band_top_eV": {"+3": -8.55, "+1": -0.67, "0": 4.13, "−3": 18.62}}, "rev-vdW-DF2": {"program": "VASP, shifted towards our DFT code", "charge": 3, "energy_eV": 0.11}, "agreement": {"on_the_sign": "they disagree", "spread_eV": 0.48, "spread_as_percent_of_the_mean_size": 240}}, "explaining_quantities": {"about": "These are for the first supercell, and the charges that came out stable, except those whose energy is only an estimate. Each functional relaxes from the last one's structure, and stops once it's predicted to gain under 8 meV more (16 in r²SCAN, after its first step), so distances may be a few hundredths of an Å off its own minimum, or still the last one's. One k-point can split bonds that should be equal, by as much as 6% for a soft centre in a narrow gap, and so a splitting of that size doesn't show a real distortion. A guest's move off its site may be false too. Orbitals are Kohn–Sham ones at the supercell's one k-point, which misses the band edges, and count from that functional's own valence-band top with no correction for the cell's charge, so they aren't transition levels. The nearest atoms needn't all be bonded.", "host_band_edges_on_r²SCAN's_structure_with_the_mean_potentials_aligned": {"r²SCAN": {"valence_band_top_eV": 0.0, "conduction_band_bottom_eV": 4.29}, "HSE06": {"valence_band_top_eV": -0.7, "conduction_band_bottom_eV": 4.68}}, "host_static_permittivity_in_r²SCAN_principal_values": [15.5, 19.6, 21.4], "r²SCAN": {"moments_and_shares": "within VASP's atomic spheres", "by_charge": {"+3": {"no_atom_moved_in_this_functional": true, "nearest_atoms_Å": {"O": [1.44, 1.49, 1.49, 1.55]}, "largest_move_of_a_host_atom_Å": 0.6, "the_cell's_moment_μB": 0, "highest_filled_orbital": {"eV": -0.13, "percent_on_the_guest": 0}, "lowest_empty_orbital": {"eV": 4.4, "percent_on_the_guest": 0}}, "+1": {"no_atom_moved_in_this_functional": true, "nearest_atoms_Å": {"O": [1.4, 1.44, 2.5], "Zr": [2.46]}, "largest_move_of_a_host_atom_Å": 0.44, "the_cell's_moment_μB": 0, "highest_filled_orbital": {"eV": 1.83, "percent_on_the_guest": 32}, "lowest_empty_orbital": {"eV": 4.37, "percent_on_the_guest": 3}}, "0": {"nearest_atoms_Å": {"O": [1.45, 1.48], "Zr": [2.41, 2.43]}, "largest_move_of_a_host_atom_Å": 0.36, "the_cell's_moment_μB": 1, "moment_on_the_guest_μB": 0.17, "highest_filled_orbital": {"eV": 3.56, "percent_on_the_guest": 18}, "lowest_empty_orbital": {"eV": 4.46, "percent_on_the_guest": 0}}, "-3": {"no_atom_moved_in_this_functional": true, "nearest_atoms_Å": {"O": [1.41], "Zr": [2.08, 2.22], "Hf": [2.16]}, "largest_move_of_a_host_atom_Å": 1.43, "the_cell's_moment_μB": 0, "highest_filled_orbital": {"eV": 2.73, "percent_on_the_guest": 22}, "lowest_empty_orbital": {"eV": 4.54, "percent_on_the_guest": 0}}}}, "HSE06": {"moments_and_shares": "Hirshfeld's and Voronoi's, in our DFT code", "by_charge": {"+3": {"nearest_atoms_Å": {"O": [1.44, 1.47, 1.49, 1.54]}, "largest_move_of_a_host_atom_Å": 0.61, "the_cell's_moment_μB": 0, "highest_filled_orbital": {"eV": -0.14, "percent_on_the_guest": 0}, "lowest_empty_orbital": {"eV": 5.59, "percent_on_the_guest": 1}}, "+1": {"nearest_atoms_Å": {"O": [1.41, 1.43, 2.51], "Zr": [2.44]}, "largest_move_of_a_host_atom_Å": 0.44, "the_cell's_moment_μB": 0, "highest_filled_orbital": {"eV": 2.08, "percent_on_the_guest": 41}, "lowest_empty_orbital": {"eV": 5.56, "percent_on_the_guest": 9}}, "0": {"nearest_atoms_Å": {"O": [1.46, 1.47], "Zr": [2.38, 2.4]}, "largest_move_of_a_host_atom_Å": 0.32, "the_cell's_moment_μB": 1, "moment_on_the_guest_μB": 0.23, "highest_filled_orbital": {"eV": 3.85, "percent_on_the_guest": 26}, "lowest_empty_orbital": {"eV": 5.59, "percent_on_the_guest": 14}}, "-3": {"nearest_atoms_Å": {"O": [1.4], "Zr": [2.07, 2.21], "Hf": [2.15]}, "largest_move_of_a_host_atom_Å": 1.44, "the_cell's_moment_μB": 0, "highest_filled_orbital": {"eV": 3.07, "percent_on_the_guest": 34}, "lowest_empty_orbital": {"eV": 5.72, "percent_on_the_guest": 0}}}}, "DD-RSH-CAM": {"moments_and_shares": "Hirshfeld's and Voronoi's, in our DFT code", "by_charge": {"+3": {"nearest_atoms_Å": {"O": [1.44, 1.44, 1.48, 1.52]}, "largest_move_of_a_host_atom_Å": 0.64, "the_cell's_moment_μB": 0, "highest_filled_orbital": {"eV": -0.14, "percent_on_the_guest": 0}, "lowest_empty_orbital": {"eV": 6.66, "percent_on_the_guest": 1}}, "+1": {"nearest_atoms_Å": {"O": [1.39, 1.4, 2.52], "Zr": [2.44]}, "largest_move_of_a_host_atom_Å": 0.41, "the_cell's_moment_μB": 0, "highest_filled_orbital": {"eV": 2.52, "percent_on_the_guest": 43}, "lowest_empty_orbital": {"eV": 6.65, "percent_on_the_guest": 6}}, "0": {"nearest_atoms_Å": {"O": [1.45, 1.46], "Zr": [2.37, 2.4]}, "largest_move_of_a_host_atom_Å": 0.34, "the_cell's_moment_μB": 1, "moment_on_the_guest_μB": 0.22, "highest_filled_orbital": {"eV": 4.23, "percent_on_the_guest": 25}, "lowest_empty_orbital": {"eV": 6.66, "percent_on_the_guest": 14}}, "-3": {"nearest_atoms_Å": {"O": [1.39], "Zr": [2.07, 2.22], "Hf": [2.17]}, "largest_move_of_a_host_atom_Å": 1.43, "the_cell's_moment_μB": 0, "highest_filled_orbital": {"eV": 3.55, "percent_on_the_guest": 34}, "lowest_empty_orbital": {"eV": 6.8, "percent_on_the_guest": 0}}}}}, "structure": {"host": {"relaxed_in": "r²SCAN", "relaxed_by": "our DFT code", "cell": {"a": 5.133, "b": 5.204, "c": 5.312, "alpha": 89.89, "beta": 80.57, "gamma": 89.85}, "sites": [["Hf", "2i", 0.2229, 0.4587, 0.2084], ["Zr", "2i", 0.2246, 0.0427, 0.7095], ["O", "2i", 0.0505, 0.7554, 0.9784], ["O", "2i", 0.052, 0.7403, 0.4782], ["O", "2i", 0.4289, 0.167, 0.3435], ["O", "2i", 0.4318, 0.3345, 0.8447]], "starting_structure": "an ordered model of a disordered alloy, made by putting other elements into a structure from the Materials Project or the Crystallography Open Database and relaxing it with the learned potential PET-OMat"}, "defect_in_r²SCAN": {"supercell_vectors_Å": [[-6.006, 5.199, -5.218], [-6.042, -5.209, -5.214], [-3.35, 0.023, 10.493]], "the_16_nearest_atoms_from_the_guest_by_charge_Å": {"+3": [["O", -0.56, 1.28, -0.36], ["O", 1.05, -0.24, 1.03], ["O", -1.15, -0.91, 0.27], ["O", 0.81, -0.54, -1.21], ["Zr", 0.46, -2.37, 0.06], ["Hf", -2.62, 0.53, -0.37], ["Hf", 0.01, 0.91, -2.64], ["Hf", 2.7, 0.61, -0.4], ["O", -1.77, -0.04, -2.26], ["O", 1.5, 2.04, -1.58], ["Hf", 0.85, 1.03, 2.75], ["O", 2.09, 2.02, 1.07], ["O", -0.87, -0.11, 2.97], ["Zr", 0.49, 3.2, 0.11], ["O", -0.25, 2.54, 2.03], ["O", -0.3, -2.78, 1.96]], "+1": [["O", 0.48, 0.91, 0.95], ["O", 0.74, -1.23, 0.04], ["Zr", -1.19, 0.32, -2.13], ["O", -2.0, -1.26, -0.83], ["O", -1.39, -1.23, 1.79], ["Zr", 2.43, -0.08, 0.89], ["O", -0.1, 2.07, -1.65], ["O", 0.54, -0.78, -2.52], ["Hf", -0.82, 2.55, 0.29], ["Hf", -0.89, -2.74, 0.39], ["O", -2.47, 1.46, -0.61], ["O", -1.8, 1.47, 2.0], ["Zr", -0.32, 0.3, 3.06], ["Zr", -3.0, -0.09, 0.79], ["O", 1.45, -0.75, 2.66], ["O", 2.82, 1.41, -0.59]], "0": [["O", -0.34, -0.9, -1.08], ["O", -0.59, 1.35, -0.19], ["Zr", 1.24, -0.32, 2.04], ["Zr", -2.25, 0.04, -0.93], ["O", 2.1, 1.25, 0.75], ["O", 0.23, -2.12, 1.59], ["O", -0.41, 0.84, 2.5], ["Hf", 0.92, -2.54, -0.38], ["O", 1.52, 1.25, -1.89], ["Hf", 1.0, 2.74, -0.47], ["O", 2.56, -1.46, 0.53], ["O", -2.74, -1.46, 0.53], ["O", -1.35, 0.73, -2.77], ["Zr", 0.42, -0.31, -3.13], ["O", 1.94, -1.46, -2.08], ["Zr", 3.08, 0.08, -0.87]], "-3": [["O", -0.89, 0.91, -0.62], ["Zr", 1.56, -1.06, 0.87], ["Hf", -0.57, 1.48, 1.47], ["Zr", -1.08, -1.48, -1.25], ["Hf", 1.14, 1.03, -1.63], ["O", 2.53, -0.37, -0.96], ["O", 0.71, 2.68, -0.24], ["O", 0.53, -0.03, 2.76], ["O", -0.42, -0.12, -2.8], ["O", 0.53, -2.77, -0.24], ["O", -2.35, 0.39, 1.73], ["O", -1.89, -2.28, 0.68], ["O", -2.98, -0.59, -1.01], ["O", 2.87, 0.36, 1.74], ["O", -1.73, 3.05, 0.77], ["O", 0.9, -2.62, 2.38]]}}}, "notes": {"on all the methods": ["Charges from +3 to −3 were calculated, in a supercell of 72 atoms whose images lie 9.5 Å apart. There, at one mean-value k-point, away from Γ, VASP relaxed 125 defect structures with PBEsol, and then, with r²SCAN, the best at each charge that the defect held. A relaxation stops, often at its first step in the second functional, once it is predicted to gain under 4 meV more in the first or 8 meV in the second (16 after its first step), and that gain is counted. One that runs out of steps may have up to 50 meV left. The size correction (after Kumagai and Oba) uses a static permittivity of 16 to 21 by axis. Of the structures in PBEsol, 60 began from random places, at charges of +3, +2, +1, 0 and −1, and one of these came to no usable end. Where PBEsol left other forms near the best there, the lowest few were relaxed in r²SCAN too. Last, six in PBEsol began from the best structure of a nearby charge. That stage, with its finds carried to nearby charges, lowered the first supercell's own state by 0.17 eV at +1 and 0.24 eV at 0. Since the first supercell's size can decide between close structures, one more of them, at a charge of −1, was relaxed in r²SCAN in a larger one too. No clearly lower state came of that. After all that, two more structures were supplied, since other runs of ours suggested a lower state or a further stable charge. At −3 there was one that we had relaxed from the same defect's structure in a like crystal. At −2 there was one that we had relaxed from the structure that was supplied at the next charge. Each was relaxed in r²SCAN in the first supercell and, if it was sound there, in the larger one, which decides. At −2 and −3 it gave the only state that the defect holds by itself in r²SCAN. This study's search in PBEsol hadn't reached −2 and −3.", "But for what was supplied, only its likeliest places and some random ones were calculated, so a lower one may have been missed.", "A guest that takes a host atom's site, and leaves that atom between the others, can count as this defect too, but the search often misses such forms. The values aren't compared with those of the two as separate defects, which may cost less.", "Only the nearest neighbours are listed, so longer bonds may be left out.", "Every value leaves out spin–orbit coupling, which in r²SCAN hardly changes the host's gap.", "The host was relaxed with its symmetry kept. On a coarser k-mesh that both codes took, VASP's gap with the supercell's PAW files differs from our DFT code's in HSE06 by −0.027 eV (−0.5%), and in DD-RSH-CAM by −0.047 eV (−0.7%). The conduction-band bottom is set by our DFT code's gap, so depths below it from VASP's cells would change by as much against VASP's own.", "DD-RSH-CAM's share of exact exchange comes from the electronic permittivity in r²SCAN, and wasn't made self-consistent. Fitted to the screening in the random-phase approximation on r²SCAN's bands, its inverse range is 1.49 Å⁻¹.", "The search can still miss a lower structure. In 91 settled defects of a random sample, twelve further random starting structures at each charge that they held lowered the least energy at some Fermi level by over 0.1 eV in 11, in r²SCAN's first supercell. The median of those falls was 0.4 eV (17% of the gap), and the largest 1.9 eV. Counting unstable charges too, 27 of 424 states fell by over 0.1 eV. This record's values include no such further random structures.", "At a charge of +1 and 0, the stage with random starts replaced the search's earlier state, for a gain of under 0.5 eV. That earlier state didn't go on to any larger supercell or hybrid, where it could be the lower. ", "To scale any error here, 0.1 eV is 1.9% of this crystal's gap in HSE06. The tests and other runs of ours that the methods' notes cite mostly used earlier builds of the programs."], "on r²SCAN": ["Aligned by the mean electrostatic potential, HSE06's valence-band top lies 0.70 eV below r²SCAN's, and its conduction-band bottom 0.39 eV above r²SCAN's, whose gap is 4.29 eV with the supercell's settings. Unless it is said below, a deep level stays put while those edges move, so its depth changes by that edge's shift.", "With r²SCAN, VASP also relaxed the states that are stable or nearly so in a larger supercell, of 144 atoms whose images lie 12.4 Å apart, and corrected them likewise. That changed their energies by +0.03 eV at +3, −0.02 eV at +2, +0.01 eV at +1, −0.02 eV at 0, +0.06 eV at −1, −0.05 eV at −2 and −0.04 eV at −3. The results include those changes, while the structures and the relaxation that follows a capture are the first cell's. Any other charge takes the change of the nearest one that was repeated. Counting from the valence-band top, the first cell alone gave (+3/+1) at 3.77 eV; (+1/−1) at 4.67 eV; (−1/−3) at 4.78 eV.", "The level (+3/+1) takes more than one electron at once (negative U), and there the charge +2 lies 0.25 eV higher. The level (0/−3) takes more than one electron at once (negative U), and there the charge −1 lies 0.01 eV higher and −2 lies 0.43 eV higher.", "At a charge of +3, it has 4 O at 1.44 to 1.55 Å. At a charge of +1, it has 2 O at 1.40 to 1.44 Å. At a charge of 0, with one unpaired electron and 62% of the atoms' spin on one Zr and one B, it has 2 O at 1.45 to 1.48 Å. At a charge of −3, it has 1 O at 1.41 Å, and one O atom has moved 1.4 Å away from it.", "At a charge of −1 it or the atoms near it can rearrange, but the best such structure that was found misses being stable by 0.01 eV where it comes nearest: it has 2 O at 1.50 to 1.59 Å.", "From its element at 0 K, whatever else that would form, it costs 0.18 eV less.", "At a charge of +1 the defect can capture a hole from the valence-band top, which frees 3.51 eV. The atoms then move, by 4.5 amu^½ Å in mass-weighted distance, and give 1.78 eV to phonons, so the emission peaks at 1.73 eV. Of that relaxation, 0.40 eV is the correction for the cell's size, mostly for the ions' polarisation beyond it. The motion and its forces are only those within the cell. Any error in HSE06's gap passes into these energies. So this capture's relaxation probably includes a step from one well to another, which one pair of parabolas doesn't describe, and no phonon energy, Huang–Rhys factor, barrier or width is given. This capture is at the level (+2/+1), 3.51 eV above the valence-band top and 1.87 eV below the conduction-band bottom. That isn't among the levels above, since the state at a charge of +2 misses being stable by 0.25 eV where it comes nearest. In that state, with one unpaired electron and 57% of the atoms' spin on one B and one Zr, it has 3 O at 1.43 to 1.48 Å. The hole is taken from its band's edge, though by this method it first traps itself in this crystal, by 0.35 eV, which would lower the zero-phonon line by as much. In our tests of an earlier version of this method in GaN, emission peaks were 0.15 to 0.9 eV too low, or 4 to 26% of its gap.", "The study stops at a charge of −3, though the defect may have room for more electrons. So a level may be missing, and the formation energy too high where the Fermi level is high.", "O₂ is taken as no richer than at 1000 K and 1 bar, and all else is at 0 K. With the Fermi level less than 2.67 eV above the valence-band top its energy is below zero, so it would form until it had pushed the Fermi level back.", "HSE06 often makes so wide a gap too narrow, by a few tenths of an eV or, in the widest, by over 2 eV, so levels may lie further from one edge or both than is given, and one just inside the true gap may be missed. The edges' error also passes into the formation energies of charged states, and of those with a shallow or localised carrier.", "The chemical potentials rest on energies at 0 K in r²SCAN, by our DFT code, of the elements, the host and any competing phases, each relaxed within its symmetry and searched for lower magnetic states in small cells. Those phases were picked from lists of known and predicted crystals by earlier calculations and learned potentials' estimates, so one may have been missed. Unmeasured cells that seem to be only the host with a little of the guest weren't counted."], "on HSE06": ["Our DFT code then relaxed the perfect cell and seven of the defect's structures in HSE06, on the same lattice. The perfect cell's atoms moved by up to 0.02 Å, which gained 0.10 eV, and the defect's structures were given the same moves beforehand. The valence-band top and the gap of 5.45 eV are HSE06's by our DFT code for the crystal's own cell, whose atoms were relaxed likewise, but on a k-mesh and with its symmetry kept. That widened the gap by 0.07 eV.", "At each structure's end our DFT code searched for a lower electronic state, with the net spin free. The atoms were held in that search, so it can miss a state that is lower only once they have moved. For the states that count it found none more than 0.03 eV lower.", "Last, this hybrid relaxed the defect straight from each supplied structure. At −2 and −3 that gave the state that counts, whose gain on relaxing is from there.", "With r²SCAN, VASP also relaxed the states that are stable or nearly so in a larger supercell, of 144 atoms whose images lie 12.4 Å apart, and corrected them likewise. That changed their energies by +0.03 eV at +3, −0.02 eV at +2, +0.01 eV at +1, −0.02 eV at 0, +0.06 eV at −1, −0.05 eV at −2 and −0.04 eV at −3. HSE06 wasn't run in that cell, and its energies at those charges are given the same changes. Any other charge takes the change of the nearest one that was repeated.", "As the Fermi level rises through the gap, the defect's charge goes from +3 to +1, then 0, then −3. (+3/+1) lies 3.94 eV above the valence-band top and 1.51 eV below the conduction-band bottom. It takes more than one electron at once (negative U), and there the charge +2 lies 0.33 eV higher. (+1/0) lies 4.80 eV above the valence-band top and 0.65 eV below the conduction-band bottom. (0/−3) lies 4.83 eV above the valence-band top and 0.62 eV below the conduction-band bottom. It takes more than one electron at once (negative U), and there the charge −1 lies 0.02 eV higher and −2 lies 0.49 eV higher.", "Counting from the valence-band top, the study from r²SCAN's energies, in HSE06's gap of 5.38 eV on r²SCAN's structure, has (+3/+1) at 3.76 eV; (+1/0) at 4.65 eV; (0/−3) at 4.73 eV.", "At a charge of +3, it has 4 O at 1.44 to 1.54 Å. At a charge of +1, it has 2 O at 1.42 Å. At a charge of 0, with one unpaired electron and 61% of the atoms' spin on one Zr and one B, it has 2 O at 1.47 Å. At a charge of −3, it has 1 O at 1.40 Å, and one O atom has moved 1.4 Å away from it.", "At a charge of −1 it can rearrange, but the best such structure that was found misses being stable by 0.02 eV where it comes nearest: it has 2 O at 1.51 to 1.58 Å.", "The defect's own relaxation in HSE06 gained 0.02 eV at +3, 0.01 eV at +2, 0.01 eV at +1, 0.05 eV at 0, 0.01 eV at −1, 0.02 eV at −2 and 0.01 eV at −3.", "The following capture's numbers are only for information, and aren't settled, since one of its two states isn't counted as stable. At a charge of +1 the defect can capture a hole from the valence-band top, which frees 3.61 eV. The atoms then move, by 4.5 amu^½ Å in mass-weighted distance, and give 2.00 eV to phonons, so the emission peaks at 1.60 eV. Of that relaxation, 0.41 eV is the correction for the cell's size, mostly for the ions' polarisation beyond it. The motion and its forces are only those within the cell. Any error in HSE06's gap passes into these energies. So this capture's relaxation probably includes a step from one well to another, which one pair of parabolas doesn't describe, and no phonon energy, Huang–Rhys factor, barrier or width is given. This capture is at the level (+2/+1), 3.61 eV above the valence-band top and 1.84 eV below the conduction-band bottom. That isn't among the levels above, since the state at a charge of +2 misses being stable by 0.33 eV where it comes nearest. In that state, with one unpaired electron and 50% of the atoms' spin on one B and one Zr, it has 3 O at 1.43 to 1.48 Å.", "The study stops at a charge of −3, though the defect may have room for more electrons. So a level may be missing where the Fermi level is high.", "HSE06 often makes so wide a gap too narrow, by a few tenths of an eV or, in the widest, by over 2 eV, so levels may lie further from one edge or both than is given, and one just inside the true gap may be missed."], "on DD-RSH-CAM": ["Our DFT code then relaxed the perfect cell and seven of the defect's structures in DD-RSH-CAM, on the same lattice. The perfect cell's atoms moved by up to 0.06 Å, which gained 0.20 eV, and the defect's structures were given the same moves beforehand. The valence-band top and the gap of 6.53 eV are DD-RSH-CAM's by our DFT code for the crystal's own cell, whose atoms were relaxed likewise, but on a k-mesh and with its symmetry kept. That widened the gap by 0.14 eV. DD-RSH-CAM's share of exact exchange falls from 100% at short range to 21% at long range, which is the inverse of the crystal's electronic permittivity, and is half way between at 0.3 Å. Where a band edge is made of d levels whose shell isn't full, DD-RSH-CAM's gap can be far too wide: by 1 to 3 eV in the monoxides from MnO to NiO (Liu et al., 2020, J. Phys.: Condens. Matter 32, 015502). In our tests it is 0.7 eV too wide in TiO₂, whose shell is empty, and in LiCoO₂, whose cobalt has no moment, it is 6.5 eV where HSE06 gives 4.2.", "At each structure's end our DFT code searched for a lower electronic state, with the net spin free. The atoms were held in that search, so it can miss a state that is lower only once they have moved. For the states that count it found none more than 0.03 eV lower.", "Last, this hybrid relaxed the defect straight from each supplied structure. At −2 and −3 that gave the state that counts, whose gain on relaxing is from there.", "With r²SCAN, VASP also relaxed the states that are stable or nearly so in a larger supercell, of 144 atoms whose images lie 12.4 Å apart, and corrected them likewise. That changed their energies by +0.03 eV at +3, −0.02 eV at +2, +0.01 eV at +1, −0.02 eV at 0, +0.06 eV at −1, −0.05 eV at −2 and −0.04 eV at −3. DD-RSH-CAM wasn't run in that cell, and its energies at those charges are given the same changes. Any other charge takes the change of the nearest one that was repeated.", "As the Fermi level rises through the gap, the defect's charge goes from +3 to +1, then 0, then −3. (+3/+1) lies 4.68 eV above the valence-band top and 1.85 eV below the conduction-band bottom. It takes more than one electron at once (negative U), and there the charge +2 lies 0.29 eV higher. (+1/0) lies 5.55 eV above the valence-band top and 0.97 eV below the conduction-band bottom. (0/−3) lies 5.58 eV above the valence-band top and 0.95 eV below the conduction-band bottom. It takes more than one electron at once (negative U), and there the charge −1 lies 0.07 eV higher and −2 lies 0.50 eV higher.", "Counting from the valence-band top, the study from r²SCAN's energies, in HSE06's gap of 5.4 eV, has (+3/+1) at 3.76 eV; (+1/0) at 4.65 eV; (0/−3) at 4.73 eV. That puts (+3/+1) 1.62 eV, (+1/0) 0.73 eV and (0/−3) 0.64 eV below HSE06's conduction-band bottom.", "At a charge of +3, it has 4 O at 1.44 to 1.52 Å. At a charge of +1, it has 2 O at 1.40 Å. At a charge of 0, with one unpaired electron and 61% of the atoms' spin on one Zr and one B, it has 2 O at 1.46 Å. At a charge of −3, it has 1 O at 1.39 Å, and one O atom has moved 1.4 Å away from it.", "At a charge of −1 it can rearrange, but the best such structure that was found misses being stable by 0.07 eV where it comes nearest: it has 2 O at 1.50 to 1.56 Å.", "The defect's own relaxation in DD-RSH-CAM gained 0.10 eV at +3, 0.08 eV at +2, 0.07 eV at +1, 0.11 eV at 0, 0.08 eV at −1, 0.03 eV at −2 and 0.03 eV at −3.", "The following capture's numbers are only for information, and aren't settled, since one of its two states isn't counted as stable. At a charge of +1 the defect can capture a hole from the valence-band top, which frees 4.39 eV. The atoms then move, by 4.6 amu^½ Å in mass-weighted distance, and give 2.01 eV to phonons, so the emission peaks at 2.37 eV. Of that relaxation, 0.42 eV is the correction for the cell's size, mostly for the ions' polarisation beyond it. The motion and its forces are only those within the cell. Any error in DD-RSH-CAM's gap passes into these energies. So this capture's relaxation probably includes a step from one well to another, which one pair of parabolas doesn't describe, and no phonon energy, Huang–Rhys factor, barrier or width is given. This capture is at the level (+2/+1), 4.39 eV above the valence-band top and 2.14 eV below the conduction-band bottom. That isn't among the levels above, since the state at a charge of +2 misses being stable by 0.29 eV where it comes nearest. In that state, with one unpaired electron and 51% of the atoms' spin on one B and one Zr, it has 3 O at 1.42 to 1.46 Å.", "The study stops at a charge of −3, though the defect may have room for more electrons. So a level may be missing where the Fermi level is high."]}, "run_times": ["HSE06 single point, with a search for lower states, in our DFT code, 2 runs (72 to 73 atoms): 983 to 1,322 s each on 8 vCPUs (Intel Xeon).", "HSE06 relaxation, with a search for lower states, in our DFT code, 7 runs (72 to 73 atoms): 679 to 2,025 s each on 8 vCPUs (AMD EPYC, Intel Xeon).", "HSE06 band edges of the host in our DFT code (12 atoms): 26 s on 16 vCPUs (AMD EPYC).", "HSE06 relaxation of the host's own cell in our DFT code (12 atoms): 180 s on 8 vCPUs (Intel Xeon).", "HSE06 band edges of the host in our DFT code (12 atoms): 40 s on 8 vCPUs (AMD EPYC).", "DD-RSH-CAM single point, with a search for lower states, in our DFT code, 2 runs (72 to 73 atoms): 893 to 2,278 s each on 8 vCPUs (AMD EPYC, Intel Xeon).", "DD-RSH-CAM relaxation, with a search for lower states, in our DFT code, 7 runs (72 to 73 atoms): 1,132 to 3,360 s each on 8 vCPUs (AMD EPYC, Intel Xeon).", "DD-RSH-CAM band edges of the host in our DFT code (12 atoms): 32 s on 16 vCPUs (AMD EPYC).", "DD-RSH-CAM relaxation of the host's own cell in our DFT code (12 atoms): 278 s on 8 vCPUs (Intel Xeon).", "DD-RSH-CAM band edges of the host in our DFT code (12 atoms): 132 s on 8 vCPUs (AMD EPYC).", "HSE06 relaxation, with a search for lower states, in our DFT code, 2 runs (73 atoms): 19 to 33 s each on one H100.", "DD-RSH-CAM relaxation, with a search for lower states, in our DFT code, 2 runs (73 atoms): 42 to 46 s each on one H100.", "HSE06 single point of a reference in our DFT code (12 atoms): 20 s on 8 vCPUs (AMD EPYC).", "r²SCAN single point, with a search for lower states, in our DFT code, 5 runs (72 to 73 atoms): 68 to 195 s each on 8 vCPUs (AMD EPYC, AMD EPYC 9755, Intel Xeon).", "r²SCAN single point of a reference in our DFT code (12 atoms): 4 s on 8 vCPUs (AMD EPYC).", "G₀W₀ of the host in our DFT code (12 atoms): 14 s on 16 vCPUs (AMD EPYC).", "G₀W₀ of a doped supercell in our DFT code (73 atoms): 210 s on 16 vCPUs (Intel Xeon)."]}